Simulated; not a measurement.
{"formula": "AgMg2InS4", "space_group": "I-42m", "property": "Seebeck coefficient against doping and temperature", "of": {"carriers": "electrons"}, "method": {"name": "Boltzmann equation at a constant relaxation time, on HSE06's bands with spin–orbit coupling, as our own script fitted them to its levels and r²SCAN's", "program": "The DFT code and BoltzTraP2 26.3.1"}, "notes": ["BoltzTraP2 interpolated the bands from 120 k-points that symmetry leaves distinct, and misses further points near the edges by about 1 meV.", "Each mass is that of one parabolic band with as many electrons and the same conductivity or Seebeck coefficient.", "The values without an axis are for grains of all orientations side by side.", "While one sign of carrier conducts, the coefficient depends on how the relaxation time changes with energy, and not on its length. The second set of values has scattering in proportion to the density of states, which in doped crystals missed measurements by more, nearly always falling short, and sometimes had the wrong sign.", "The highest power factor is sought among the dopings of 10¹⁷ to 10²¹ per cm³ that give the coefficient the carriers' own sign, and leave the Fermi level within 0.5 eV of the gap.", "Doping only moves the Fermi level in the static crystal's bands, which is crude at 10²¹ per cm³. Phonon drag and polarons are left out, and whether the crystal can be so doped or so heated isn't calculated.", "The remaining notes are on the crystal's structure and ground state.", "r²SCAN puts Cu's and Ag's filled d levels too high, so such a compound's gap is typically 0.6 to 1.1 eV too narrow, and can close."], "caution": "Some of these results are doubtful; see the notes after them.", "structure": {"cell": {"a": 5.797, "c": 11.238}, "sites": [["Ag", "2a", 0, 0, 0], ["Mg", "4d", 0, 0.5, 0.25], ["In", "2b", 0, 0, 0.5], ["S", "8i", 0.2429, 0.2429, 0.3698]], "relaxed_in": "r²SCAN", "starting_structure": "a calculated one from the Alexandria database"}, "values": {"net_doping_per_cm3": [1e+18, 1e+19, 1e+20, 1e+21], "seebeck_coefficient_microvolt_per_K": {"300 K": [-312, -135, -36, null], "600 K": [-402, -212, -71, null], "900 K": [-457, -263, -102, null]}, "seebeck_coefficient_with_scattering_by_density_of_states_microvolt_per_K": {"300 K": [-262, -96, -17, null], "600 K": [-350, -164, -36, null], "900 K": [-402, -210, -56, null]}, "seebeck_coefficient_by_axis_microvolt_per_K": {"a": {"300 K": [-312, -134, -36, null], "600 K": [-402, -212, -70, null], "900 K": [-457, -263, -102, null]}, "c": {"300 K": [-312, -135, -36, null], "600 K": [-403, -213, -71, null], "900 K": [-458, -264, -103, null]}}, "conductivity_over_relaxation_time_1e18_per_ohm_m_s": {"300 K": [0.11, 1.1, 9.3, null], "600 K": [0.11, 1.0, 9.1, null], "900 K": [0.1, 1.0, 8.8, null]}, "conductivity_over_relaxation_time_by_axis_1e18_per_ohm_m_s": {"a": {"300 K": [0.12, 1.1, 9.5, null], "600 K": [0.11, 1.1, 9.3, null], "900 K": [0.1, 1.0, 9.0, null]}, "c": {"300 K": [0.11, 1.1, 9.0, null], "600 K": [0.1, 1.0, 8.9, null], "900 K": [0.098, 0.96, 8.6, null]}}, "fermi_level_above_the_conduction_band_bottom_eV": {"300 K": [-0.03, 0.06, 0.29, null], "600 K": [-0.11, 0.03, 0.28, null], "900 K": [-0.22, -0.03, 0.26, null]}, "conductivity_mass_in_electron_masses": {"300 K": [0.25, 0.26, 0.3, null], "600 K": [0.26, 0.27, 0.31, null], "900 K": [0.28, 0.28, 0.32, null]}, "seebeck_mass_in_electron_masses": {"300 K": [0.24, 0.24, 0.26, null], "600 K": [0.25, 0.25, 0.26, null], "900 K": [0.25, 0.25, 0.26, null]}, "highest_power_factor_over_relaxation_time_1e10_W_per_m_K2_s": {"300 K": 2.0, "600 K": 5.4, "900 K": 9.7}, "doping_at_that_power_factor_per_cm3": {"300 K": 1e+19, "600 K": 3e+19, "900 K": 5e+19}, "seebeck_coefficient_at_that_power_factor_microvolt_per_K": {"300 K": -132, "600 K": -136, "900 K": -138}, "gap_of_these_bands_eV": 2.81}, "ground_state": {"method": "r²SCAN", "program": "dft", "energy_above_hull_meV_per_atom": 15, "magnetic_order": "none"}, "notes_on_the_results": {"notes": ["The bands are r²SCAN's, corrected by a fit to HSE06's own levels at 49 k-points. Near the edges the fit misses a point that is left out of it by about 2 meV, on average.", "The bands have a gap of 2.81 eV, against a gap of 2.20 eV in r²SCAN with spin–orbit coupling.", "Within 0.3 eV of their bottom, the conduction bands have minima at Γ (one valley).", "A null Seebeck coefficient at one doping is where the Fermi level would lie over 0.5 eV beyond the gap, which wasn't calculated."], "on_the_method": {"known_error": "In our only tests with gaps over 1 eV in r²SCAN, on three oxides and TiCoSb, whose gaps reach 2.2 eV, it fell short of all 14 measured coefficients, typically by a third."}}, "run_times": {"this_property": ["r²SCAN+SOC single point with band energies, 3 runs (8 atoms, 75 k-points): from 13 s (bands at 27 k-points) to 34 s (bands at 98 k-points) on 16 vCPUs, summing to 60 s.", "r²SCAN+SOC single point with band energies (8 atoms, 75 k-points, bands at 6 k-points): 19 s on 4 vCPUs (AMD EPYC).", "Gaussian-process model of a hybrid's correction to the bands, 3 runs: 2 s each on 4 vCPUs (AMD EPYC), summing to 6 s.", "HSE06+SOC single point with band energies, 2 runs (8 atoms, 3×3×3 k-mesh, light settings): 2.3 min (bands at 19 k-points) and 2.4 min (bands at 24 k-points) on 16 vCPUs (AMD EPYC).", "BoltzTraP2, band interpolation and Boltzmann transport (8 atoms, 10 bands, 120 irreducible k-points): 5 s on 4 vCPUs (AMD EPYC).", "BoltzTraP2, band interpolation and search for valleys (8 atoms, 10 bands, 120 irreducible k-points): 3 s on 4 vCPUs (AMD EPYC).", "Together these used 94 vCPU-minutes."]}}